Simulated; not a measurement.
{"series": "added HCl (3/8 for each (1×1) cell), on H-ended (100) faces of the class: group IV", "what_changes": "the material, and with it the slab's cell and thickness", "about": "These values are gathered from the members' own records, and the series may have further members that aren't given here. A pair of members is compared in the methods that have both. The methods disagree on it if two put it in opposite orders, each by more than any stated margin, and it's otherwise too close to tell if one is within that margin. Signs are counted likewise. A percentage is null where the mean size is within the margin. Agreement between methods doesn't show that they're right.", "quantities": [{"quantity": "the mean energy of HCl(g) → HCl(surface, split or whole), in eV", "methods_and_checks": ["r²SCAN+rVV10, on the lowest structures that a search on learned potentials and DFT's relaxations found. A mean or a change counts from the starting surface. RPBE, rev-vdW-DF2 and HSE06 are single points on the r²SCAN+rVV10 structures and lattice, and of those only rev-vdW-DF2 has dispersion. The cell keeps the untreated lattice, so a modified layer can be strained. Energies have no zero-point, thermal or spin–orbit terms, and none is a barrier. Against measurements, r²SCAN+rVV10 overbound atoms on metals by a mean 12% of their bonds (28% for halogens), where RPBE erred by 5%, and its shifts of levels were off by 38%. Both missed our marks. No binding energy was checked on a semiconductor."], "members": [{"member": "Ge(100)-(2×1), with one H on each dimer atom, at 2.3 per nm²", "note": "Back bonds broken in the cell: 5. Added atoms that lie beneath a neighbour: 0. Atoms other than H, N, O, S and halogens that lie over 1.2 Å from the starting places that they best match: 3 Ge (up to 5.5 Å; 1 lifted by over 1.5 Å, and at most 1.6). Still whole: 0 of the 3 HCl. New bonds among the surface's own atoms: 2 Ge–Ge.", "r²SCAN+rVV10": -0.62, "RPBE": -0.14, "rev-vdW-DF2": -0.53, "HSE06": -0.36}, {"member": "Si(100)-(2×1), with one H on each dimer atom, at 2.5 per nm²", "note": "Back bonds broken in the cell: 4. Added atoms that lie beneath a neighbour: 0. Atoms other than H, N, O, S and halogens that lie over 1.2 Å from the starting places that they best match: 1 Si (up to 5.0 Å; 1 lifted by over 1.5 Å, and at most 2.1). Still whole: 0 of the 3 HCl. New bonds among the surface's own atoms: 1 Si–Si.", "r²SCAN+rVV10": -1.0, "RPBE": -0.54, "rev-vdW-DF2": -0.93, "HSE06": -0.75}, {"member": "Si₀.₅Ge₀.₅(100)-(2×1), with one H on each dimer atom, at 2.4 per nm²", "note": "Back bonds broken in the cell: 4. Added atoms that lie beneath a neighbour: 0. Atoms other than H, N, O, S and halogens that lie over 1.2 Å from the starting places that they best match: 1 Si (up to 5.1 Å; 1 lifted by over 1.5 Å, and at most 2.2). Still whole: 0 of the 3 HCl. New bonds among the surface's own atoms: 1 Ge–Si.", "r²SCAN+rVV10": -0.99, "RPBE": -0.55, "rev-vdW-DF2": -0.9, "HSE06": -0.75}, {"member": "diamond(100)-(2×1), with one H on each dimer atom, at 5.9 per nm²", "note": "Back bonds broken in the cell: 1. Added atoms that lie beneath a neighbour, other than H on N, O or a halogen: 0. Still whole: 5 of the 6 HCl. A whole HCl that only dispersion holds didn't count, and might be lower.", "r²SCAN+rVV10": -0.08, "RPBE": 0.3, "rev-vdW-DF2": -0.04, "HSE06": 0.14}], "agreement": {"margin": 0.03, "all methods": {"on_each_member's_sign": {"agree": 3, "disagree": 1}, "on_each_pair's_order": {"agree": 5, "disagree": 0, "too_close_to_tell": 1}}, "RPBE against r²SCAN+rVV10": {"on_each_member's_sign": {"agree": 3, "disagree": 1}, "on_each_pair's_order": {"agree": 5, "disagree": 0, "too_close_to_tell": 1}, "mean_difference": 0.44, "mean_absolute_difference_as_percent_of_the_mean_size": 65.4, "mean_absolute_difference_in_changes_between_members_as_percent_of_their_mean_size": 10.2}, "rev-vdW-DF2 against r²SCAN+rVV10": {"on_each_member's_sign": {"agree": 4, "disagree": 0}, "on_each_pair's_order": {"agree": 5, "disagree": 0, "too_close_to_tell": 1}, "mean_difference": 0.0725, "mean_absolute_difference_as_percent_of_the_mean_size": 10.8, "mean_absolute_difference_in_changes_between_members_as_percent_of_their_mean_size": 5.4}, "HSE06 against r²SCAN+rVV10": {"on_each_member's_sign": {"agree": 3, "disagree": 1}, "on_each_pair's_order": {"agree": 5, "disagree": 0, "too_close_to_tell": 1}, "mean_difference": 0.242, "mean_absolute_difference_as_percent_of_the_mean_size": 36.1, "mean_absolute_difference_in_changes_between_members_as_percent_of_their_mean_size": 4.2}}}, {"quantity": "the rise of the vacuum level over the slab's inside, in eV", "methods_and_checks": ["r²SCAN+rVV10, on the lowest structures that a search on learned potentials and DFT's relaxations found. A mean or a change counts from the starting surface. RPBE, rev-vdW-DF2 and HSE06 are single points on the r²SCAN+rVV10 structures and lattice, and of those only rev-vdW-DF2 has dispersion. The cell keeps the untreated lattice, so a modified layer can be strained. Energies have no zero-point, thermal or spin–orbit terms, and none is a barrier. Against measurements, r²SCAN+rVV10 overbound atoms on metals by a mean 12% of their bonds (28% for halogens), where RPBE erred by 5%, and its shifts of levels were off by 38%. Both missed our marks. No binding energy was checked on a semiconductor. A rebuilt layer's shift of levels depends on the structure that its search ended in, which all the methods share. In 76 such layers a second search moved it by a mean 22% (0.24 eV) in r²SCAN+rVV10, and by up to 2 eV, with a change of sign. It moved 78 plain overlayers' shifts by a mean 4%, and seven of those by 0.05 to 0.5 eV."], "members": [{"member": "Ge(100)-(2×1), with one H on each dimer atom, at 2.3 per nm²", "r²SCAN+rVV10": 0.63, "RPBE": 0.59, "rev-vdW-DF2": 0.59, "HSE06": 0.67}, {"member": "Si(100)-(2×1), with one H on each dimer atom, at 2.5 per nm²", "r²SCAN+rVV10": 0.38, "RPBE": 0.36, "rev-vdW-DF2": 0.36, "HSE06": 0.4}, {"member": "Si₀.₅Ge₀.₅(100)-(2×1), with one H on each dimer atom, at 2.4 per nm²", "r²SCAN+rVV10": 0.32, "RPBE": 0.32, "rev-vdW-DF2": 0.32, "HSE06": 0.36}, {"member": "diamond(100)-(2×1), with one H on each dimer atom, at 5.9 per nm²", "r²SCAN+rVV10": 0.78, "RPBE": 0.77, "rev-vdW-DF2": 0.73, "HSE06": 0.79}], "agreement": {"margin": 0.03, "all methods": {"on_each_member's_sign": {"agree": 4, "disagree": 0}, "on_each_pair's_order": {"agree": 6, "disagree": 0}}, "RPBE against r²SCAN+rVV10": {"on_each_member's_sign": {"agree": 4, "disagree": 0}, "on_each_pair's_order": {"agree": 6, "disagree": 0}, "mean_difference": -0.0175, "mean_absolute_difference_as_percent_of_the_mean_size": 3.3, "mean_absolute_difference_in_changes_between_members_as_percent_of_their_mean_size": 8.0}, "rev-vdW-DF2 against r²SCAN+rVV10": {"on_each_member's_sign": {"agree": 4, "disagree": 0}, "on_each_pair's_order": {"agree": 6, "disagree": 0}, "mean_difference": -0.0275, "mean_absolute_difference_as_percent_of_the_mean_size": 5.2, "mean_absolute_difference_in_changes_between_members_as_percent_of_their_mean_size": 10.4}, "HSE06 against r²SCAN+rVV10": {"on_each_member's_sign": {"agree": 4, "disagree": 0}, "on_each_pair's_order": {"agree": 6, "disagree": 0}, "mean_difference": 0.0275, "mean_absolute_difference_as_percent_of_the_mean_size": 5.2, "mean_absolute_difference_in_changes_between_members_as_percent_of_their_mean_size": 6.7}}}]}